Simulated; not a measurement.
{"formula": "CsSrCdF6", "space_group": "Imma", "property": "magnetic ground state among collinear orders", "method": {"name": "r²SCAN", "program": "dft", "known_error": "On insulators without a U in our tests, it told rightly whether a magnet has a net moment or is an antiferromagnet in 124 of 135, missed measured ordered moments by 0.4 μB on average, and gave an order to 9 of 22 that really have none. Its competing phases and elements may have used any of our builds. Put on one zero, their energies agreed within 0.13 meV per atom in nine of ten, but about one magnetic run in fifty ended in another state."}, "notes": ["The moments are spins alone, and a site's is that within a sphere whose radius is about 0.4 of its atom's shortest bond.", "A label such as F3 counts that element's sites, in the structure's order.", "By the formula's charges, its anions' p bands have holes, which r²SCAN tends to spread too far. A real crystal would probably trap those, on single anions or between two, and so have a wider gap."], "caution": "Some of these results are doubtful; see the notes after them.", "structure": {"cell": {"a": 7.951, "b": 8.064, "c": 10.613}, "sites": [["Cs", "4e", 0, 0.25, 0.6488], ["Sr", "4c", 0.25, 0.25, 0.25], ["Cd", "4a", 0, 0, 0], ["F", "4e", 0, 0.25, 0.0931], ["F", "4e", 0, 0.25, 0.3722], ["F", "16j", 0.1834, 0.0307, 0.8633]], "relaxed_in": "r²SCAN", "starting_structure": "a calculated one from the Alexandria database"}, "values": {"magnetic_order": "antiferromagnetic", "kind_of_order_is_decided_in_this_method": true, "net_moment_μB_per_formula_unit": 0.0, "site_moments_μB": {"Cd": [0.2, -0.2], "F3": [0.18, -0.18]}, "list_of_orders": [{"order": "the ground state's order (spins opposed in all of the Cd–Cd pairs at 4.02 Å and all at 6.64 Å)", "energy_meV_per_magnetic_atom": -6.6}, {"order": "spins opposed in none of the Cd–Cd pairs at 4.02 Å and all at 6.64 Å", "energy_meV_per_magnetic_atom": -6.1}, {"order": "spins opposed in half of the Cd–Cd pairs at 4.02 Å and half at 6.64 Å", "energy_meV_per_magnetic_atom": -3.9}, {"order": "spins opposed in none of the Cd–Cd pairs at 4.02 Å and half at 6.64 Å", "energy_meV_per_magnetic_atom": -3.2}, {"order": "parallel spins", "energy_meV_per_magnetic_atom": 0}]}, "ground_state": {"method": "r²SCAN", "program": "dft", "energy_above_hull_meV_per_atom": 67}, "notes_on_the_results": {"notes": ["By their coarse meshes of k-points, the list's energies can be several meV off.", "Spins are opposed in all of the Cd–Cd pairs at 4.03 Å. The spins form alternating (011) layers, 3.2 Å apart.", "This is the lowest state found from eight collinear starts. The list's distances and energies, per Cd, are from rougher runs with fewer k-points, on the structure relaxed from parallel spins. With the two compared states relaxed and with the full k-points, this state lies 7.5 meV per Cd below parallel spins. The list leaves out further states, from −2.9 up. In the list, the state at 0 is a metal."]}}